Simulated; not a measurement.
{"material": "amorphous SiO₂/largely crystalline HfO₂ with an oxide layer of 75% Y and 25% Mg", "family": "dipole layers between amorphous silica and largely crystalline hafnia", "design": {"dopant": "Mg", "codopant": "Y", "share": 75}, "added_cations_1e14_per_cm2": {"Mg": 1.81, "Y": 5.44}, "method": "Learned potentials made this structure. NEP89 quenched the two films, and PET-MAD relaxed them, and then, with every mass set to 25 u, melted the middle of the stack at 5000 K, held it at 3200 K for 4.5 ps, cooled it to 1400 K in 9 ps and then to 100 K, and relaxed it. r²SCAN at 500 eV (PAW, Γ point, dipole correction) then relaxed it for up to 12 steps, towards 0.12 eV/Å. Atoms tagged 0 stayed where the potentials put them, and those tagged 2 moved as one body. The undoped stacks' and crystalline oxides' values were calculated beforehand in the DFT code, with the same PAW files. A threshold shift is the vacuum step of a blank, which is the same stack with a layer of HfO₂, less this stack's.", "check_against_measurements": "This method missed its check: for six elements, differences between mean shifts were 0.32 V off, where 0.25 was allowed and predicting no change gives 0.44. That supports a large change's direction, and not its size. The other quantities are unchecked. Measured with Y alone, in other stacks: −0.14 V for 0.1 nm of its oxide, and −0.22 V for 0.7 nm (Zheng et al., IEEE Transactions on Electron Devices, 2022).", "limits": "There is no silicon channel, gate metal or fixed charge, and the layer was put at the interface by hand. The potentials have no explicit long-range electrostatics. PET-MAD's energies favour large dipoles more than r²SCAN's do, so it probably exaggerates differences between layers. The slab's free faces can set its gap. The melt's height is fixed by an assumed volume for each oxide, which the added thickness mostly repeats.", "note": "This is one small glass. Its step scatters from glass to glass by 0.6 to 1.2 V, depending on the layer, so only the mean of many is a prediction. A state's shares are as the DFT code divides it among the atoms, and another division would give other shares.", "zero_of_the_shifts": "The blank only adds HfO₂ to HfO₂, which should shift nothing, yet its vacuum step lies 0.26 ± 0.05 V from that of the stack with no layer, for an unknown cause. So the zero of these shifts is unsure by about that much, and those from the blank were mostly more negative than the measured ones.", "threshold_shift_of_all_cells_V": {"mean": -0.417, "standard_error": 0.074, "cells": 127, "mean_from_the_stack_with_no_layer": -0.151}, "r2SCAN": {"vacuum_step_hafnia_less_silica_eV": -1.011, "slab_gap_eV": 4.478, "highest_filled_state_shares": {"O": 0.95, "Si": 0.0, "Hf": 0.05, "Y": 0.0, "Mg": 0.0}, "lowest_empty_state_shares": {"O": 0.4, "Si": 0.0, "Hf": 0.59, "Y": 0.01, "Mg": 0.0}, "threshold_shift_V": -0.685, "largest_force_left_eV_per_angstrom": 0.091, "dopants": {"Mg": {"effective_coordination_number": 3.76, "oxygen_bond_angstrom": 1.94, "share_of_its_oxygens_on_Si": 0.83, "share_of_its_oxygens_on_Hf": 0.17}, "Y": {"effective_coordination_number": 5.35, "oxygen_bond_angstrom": 2.269, "share_of_its_oxygens_on_Si": 0.37, "share_of_its_oxygens_on_Hf": 0.74}}, "Si_O_Si_bridges": 40, "oxygens_on_one_Si": 16, "O_O_bonds": 0}, "structure_from_the_learned_potentials": {"cell_angstrom": [10.5, 10.5, 29.0], "elements": "O O O O O Si Si O O O O O O O Si O O Si O O O Si Si Si Si O O Si O O O Si O Si O O O O O O O Si O O O Si O Si O O Si Si O O Si O Si O O Si Si O O O Si O Si O O Si O Si O O O O Hf Hf O Hf Hf O O O O O O O O Hf O O Hf Hf O Hf O Hf Hf O O O Hf O Hf Hf O Hf O Hf O O O O Hf O Hf Hf O Hf O Hf O Hf O O O O O O O O O O O O O O O Hf Hf Hf O O O O Y Y O Y O O O Y Y O Mg Y O Mg O O O", "tags": "0001000011000001111000010111010011111001001001101011111011010011100111102112122122111112222121222111112112221121221212221112111222121122212121121111111111111111111", "positions_angstrom": [[8.595, 2.858, 5.325], [7.49, 2.323, 7.636], [4.572, 2.184, 7.92], [5.772, 8.639, 12.959], [8.938, 7.068, 8.577], [7.246, 3.088, 6.226], [4.482, 1.883, 6.331], [7.182, 4.684, 6.509], [8.11, 2.479, 11.94], [3.797, 0.469, 9.802], [0.291, 10.341, 7.99], [3.583, 8.041, 5.874], [9.866, 8.601, 6.284], [5.073, 6.066, 6.438], [10.054, 2.414, 5.928], [10.415, 4.051, 11.64], [0.916, 5.589, 13.898], [4.645, 1.802, 9.561], [3.816, 2.909, 10.425], [5.875, 2.416, 5.647], [7.478, 7.368, 6.475], [3.532, 6.531, 6.478], [8.811, 2.454, 8.558], [5.651, 7.928, 11.496], [6.568, 6.095, 7.012], [8.989, 3.816, 9.391], [2.07, 9.014, 10.411], [4.074, 3.054, 12.031], [2.935, 6.519, 7.998], [3.41, 5.356, 10.088], [10.207, 0.818, 5.59], [3.209, 9.513, 6.461], [3.274, 4.469, 12.482], [9.653, 9.168, 11.889], [2.607, 6.984, 12.024], [0.356, 8.094, 12.216], [9.044, 1.163, 9.501], [2.65, 5.409, 5.664], [6.499, 6.269, 8.633], [6.029, 1.612, 10.468], [4.184, 0.282, 6.086], [2.167, 3.931, 6.205], [0.804, 5.423, 9.588], [8.343, 9.506, 8.102], [10.048, 2.59, 7.538], [7.756, 6.708, 9.658], [5.627, 3.397, 12.31], [9.527, 10.202, 9.0], [8.742, 5.886, 10.717], [0.786, 3.398, 5.501], [3.633, 5.85, 11.588], [1.915, 8.43, 11.914], [9.758, 9.318, 10.295], [8.444, 4.981, 14.744], [1.592, 6.485, 15.065], [2.064, 4.099, 7.839], [3.439, 9.428, 9.646], [2.344, 9.512, 12.996], [1.741, 9.798, 5.866], [9.938, 4.781, 10.301], [8.673, 8.107, 7.308], [3.147, 9.31, 8.063], [0.4, 7.581, 15.272], [4.587, 8.577, 10.428], [10.311, 1.068, 16.191], [3.262, 2.797, 5.8], [2.335, 5.307, 8.91], [6.996, 7.779, 10.594], [6.385, 1.129, 13.378], [6.61, 2.113, 11.995], [9.595, 0.073, 12.662], [0.245, 10.005, 6.4], [3.89, 2.796, 23.608], [8.208, 7.845, 15.061], [10.38, 7.531, 17.946], [1.449, 2.795, 23.668], [9.21, 1.205, 19.51], [2.598, 4.545, 23.243], [9.098, 8.044, 21.654], [8.448, 3.776, 16.192], [0.01, 6.294, 22.144], [9.139, 9.8, 23.604], [4.919, 8.133, 17.848], [5.15, 6.336, 19.941], [10.232, 1.14, 17.801], [4.915, 2.857, 19.914], [6.8, 2.487, 16.292], [9.138, 2.799, 23.607], [6.697, 2.797, 23.661], [2.597, 1.044, 23.242], [6.378, 1.047, 21.843], [5.264, 9.674, 19.923], [7.844, 4.546, 23.235], [8.727, 4.521, 19.548], [1.448, 9.793, 23.667], [0.011, 2.796, 22.138], [9.101, 1.053, 21.65], [2.296, 0.746, 13.954], [6.29, 2.58, 18.358], [2.662, 6.418, 19.309], [10.232, 2.873, 20.064], [4.155, 2.948, 15.262], [2.597, 8.043, 23.244], [4.894, 1.088, 17.755], [9.183, 7.878, 19.516], [5.26, 6.297, 22.134], [6.374, 4.547, 21.844], [7.845, 8.046, 23.236], [1.928, 5.487, 16.321], [5.322, 1.407, 15.196], [3.85, 1.047, 21.656], [1.289, 0.716, 15.685], [6.698, 6.297, 23.66], [3.891, 9.799, 23.614], [6.141, 9.855, 17.99], [3.849, 8.051, 21.657], [9.408, 8.449, 16.425], [7.847, 1.047, 23.234], [1.126, 1.046, 21.852], [0.013, 9.794, 22.137], [10.235, 6.125, 20.056], [3.755, 4.675, 19.599], [4.755, 4.728, 17.851], [5.26, 2.796, 22.135], [3.926, 10.481, 15.02], [7.764, 6.384, 19.402], [9.658, 2.379, 15.504], [1.124, 4.547, 21.857], [1.45, 6.294, 23.675], [3.893, 6.297, 23.611], [2.568, 9.742, 19.301], [6.698, 9.797, 23.662], [9.333, 10.298, 15.704], [9.865, 9.792, 19.99], [9.095, 4.552, 21.652], [3.846, 4.551, 21.654], [9.139, 6.296, 23.616], [5.706, 6.457, 16.05], [1.126, 8.041, 21.855], [6.134, 6.293, 18.059], [5.259, 9.798, 22.138], [3.708, 8.219, 19.545], [3.126, 6.981, 14.778], [6.376, 8.048, 21.845], [8.461, 8.329, 12.548], [6.306, 9.968, 15.875], [3.22, 1.278, 19.346], [1.0, 5.445, 18.278], [9.69, 4.371, 17.744], [4.82, 8.379, 15.017], [7.879, 8.576, 17.963], [1.082, 2.144, 13.213], [7.711, 2.807, 19.795], [4.099, 4.995, 15.775], [7.743, 9.842, 13.978], [2.348, 3.507, 18.941], [9.862, 2.059, 12.347], [9.343, 6.523, 13.609], [3.678, 1.764, 12.852], [1.32, 4.011, 12.939], [7.222, 4.453, 17.905], [7.428, 0.798, 18.518], [5.124, 6.387, 11.822]]}, "structure_after_r2SCAN": {"cell_angstrom": [10.5, 10.5, 29.0], "elements": "O O O O O Si Si O O O O O O O Si O O Si O O O Si Si Si Si O O Si O O O Si O Si O O O O O O O Si O O O Si O Si O O Si Si O O Si O Si O O Si Si O O O Si O Si O O Si O Si O O O O Hf Hf O Hf Hf O O O O O O O O Hf O O Hf Hf O Hf O Hf Hf O O O Hf O Hf Hf O Hf O Hf O O O O Hf O Hf Hf O Hf O Hf O Hf O O O O O O O O O O O O O O O Hf Hf Hf O O O O Y Y O Y O O O Y Y O Mg Y O Mg O O O", "tags": "0001000011000001111000010111010011111001001001101011111011010011100111102112122122111112222121222111112112221121221212221112111222121122212121121111111111111111111", "positions_angstrom": [[8.595, 2.858, 5.325], [7.49, 2.323, 7.636], [4.572, 2.184, 7.92], [5.735, 8.693, 12.867], [8.938, 7.068, 8.577], [7.246, 3.088, 6.226], [4.482, 1.883, 6.331], [7.182, 4.684, 6.509], [8.157, 2.574, 11.809], [3.881, 0.431, 9.818], [0.291, 10.341, 7.99], [3.583, 8.041, 5.874], [9.866, 8.601, 6.284], [5.073, 6.066, 6.438], [10.054, 2.414, 5.928], [10.442, 4.012, 11.545], [0.805, 5.654, 13.733], [4.643, 1.808, 9.549], [3.749, 2.815, 10.486], [5.875, 2.416, 5.647], [7.478, 7.368, 6.475], [3.532, 6.531, 6.478], [8.811, 2.454, 8.558], [5.63, 7.92, 11.45], [6.568, 6.095, 7.012], [8.968, 3.861, 9.328], [2.053, 9.039, 10.362], [4.097, 3.04, 12.06], [2.935, 6.519, 7.998], [3.445, 5.26, 10.059], [10.207, 0.818, 5.59], [3.209, 9.513, 6.461], [3.3, 4.468, 12.499], [9.687, 9.224, 11.85], [2.552, 6.925, 11.864], [0.365, 8.137, 12.197], [9.044, 1.164, 9.497], [2.65, 5.409, 5.664], [6.499, 6.269, 8.633], [6.074, 1.706, 10.362], [4.184, 0.282, 6.086], [2.167, 3.931, 6.205], [0.806, 5.462, 9.563], [8.343, 9.506, 8.102], [10.048, 2.59, 7.538], [7.759, 6.7, 9.651], [5.649, 3.456, 12.224], [9.527, 10.202, 9.0], [8.756, 5.895, 10.718], [0.786, 3.398, 5.501], [3.64, 5.817, 11.545], [1.92, 8.403, 11.844], [9.8, 9.299, 10.257], [8.265, 5.047, 14.498], [1.504, 6.575, 14.869], [2.064, 4.099, 7.839], [3.442, 9.419, 9.629], [2.453, 9.462, 12.906], [1.741, 9.798, 5.866], [9.941, 4.787, 10.253], [8.673, 8.107, 7.308], [3.147, 9.31, 8.063], [0.353, 7.703, 15.074], [4.565, 8.505, 10.357], [10.161, 1.212, 15.884], [3.262, 2.797, 5.8], [2.335, 5.307, 8.91], [6.984, 7.766, 10.57], [6.421, 1.189, 13.203], [6.663, 2.197, 11.879], [9.656, 0.137, 12.589], [0.245, 10.005, 6.4], [3.751, 2.96, 23.324], [8.144, 7.894, 14.94], [10.321, 7.669, 17.72], [1.309, 2.959, 23.385], [9.078, 1.38, 19.241], [2.458, 4.709, 22.959], [8.958, 8.208, 21.37], [8.371, 3.836, 15.918], [-0.13, 6.458, 21.86], [8.999, 9.964, 23.321], [4.845, 8.275, 17.545], [5.052, 6.483, 19.658], [9.997, 1.423, 17.47], [4.807, 3.002, 19.649], [6.716, 2.595, 16.011], [8.998, 2.963, 23.323], [6.557, 2.961, 23.378], [2.457, 1.209, 22.958], [6.238, 1.211, 21.56], [5.132, 9.831, 19.645], [7.704, 4.71, 22.952], [8.62, 4.681, 19.252], [1.309, 9.957, 23.383], [-0.128, 2.96, 21.854], [8.961, 1.217, 21.367], [2.254, 0.709, 13.84], [6.169, 2.753, 18.08], [2.584, 6.56, 19.007], [10.103, 3.054, 19.771], [4.007, 3.022, 15.242], [2.458, 8.208, 22.96], [4.819, 1.225, 17.482], [9.099, 8.049, 19.246], [5.12, 6.461, 21.85], [6.234, 4.711, 21.561], [7.705, 8.21, 22.952], [1.848, 5.57, 16.112], [5.186, 1.511, 14.963], [3.71, 1.211, 21.373], [1.147, 0.755, 15.487], [6.558, 6.461, 23.376], [3.751, 9.963, 23.33], [6.072, 10.013, 17.74], [3.709, 8.215, 21.374], [9.374, 8.587, 16.209], [7.707, 1.211, 22.95], [0.986, 1.21, 21.569], [-0.127, 9.958, 21.854], [10.115, 6.261, 19.787], [3.656, 4.811, 19.325], [4.694, 4.808, 17.6], [5.12, 2.96, 21.852], [3.811, 10.544, 14.987], [7.673, 6.554, 19.072], [9.602, 2.496, 15.062], [0.984, 4.711, 21.573], [1.311, 6.458, 23.391], [3.754, 6.461, 23.327], [2.473, 9.871, 18.938], [6.559, 9.962, 23.378], [9.196, 10.427, 15.465], [9.776, 9.975, 19.707], [8.956, 4.717, 21.368], [3.707, 4.715, 21.37], [8.999, 6.46, 23.332], [5.597, 6.544, 15.799], [0.986, 8.205, 21.572], [6.035, 6.401, 17.79], [5.12, 9.962, 21.855], [3.61, 8.364, 19.245], [3.029, 7.068, 14.559], [6.236, 8.212, 21.562], [8.446, 8.417, 12.434], [6.228, 10.094, 15.652], [3.156, 1.397, 19.054], [0.9, 5.541, 18.053], [9.594, 4.514, 17.437], [4.709, 8.459, 14.928], [7.848, 8.809, 17.737], [1.229, 2.161, 12.979], [7.583, 2.991, 19.524], [3.996, 5.076, 15.529], [7.634, 9.905, 13.822], [2.247, 3.65, 18.686], [9.893, 2.103, 12.297], [9.237, 6.583, 13.451], [3.853, 1.77, 12.998], [1.307, 4.054, 12.864], [7.14, 4.588, 17.61], [7.304, 0.973, 18.289], [5.112, 6.385, 11.814]]}, "run_times": ["melt and quench of 2 cells with the learned potential PET-MAD, 64 runs (163 atoms): 2,088 to 6,359 s each on 4 vCPUs (AMD EPYC, Intel Xeon).", "r²SCAN relaxation, 127 runs (163 atoms): 118 to 863 s each on 16 vCPUs (AMD EPYC, Intel Xeon).", "HSE06 single point, 4 runs (163 atoms): 732 to 803 s each on 16 vCPUs (AMD EPYC, Intel Xeon)."]}